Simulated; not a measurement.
{"formula": "ZnIn2Te4", "space_group": "P-42m", "property": "infrared spectrum", "method": {"name": "r²SCAN+rVV10, from the harmonic vibrations at Γ and the Born charges, with the response to a field in r²SCAN", "program": "dft", "known_error": "In our tests of r²SCAN on 200 measured infrared and Raman lines of 41 crystals, half of the frequencies were within 1.6% and nine in ten within 7%, soft ones worst, but no intensity was compared with a measurement."}, "notes": ["By symmetry, the optical modes are 2A1 + B1, seen in Raman spectra alone; 3B2 + 5E, seen in both Raman and infrared spectra; and 2A2, seen in neither.", "Only a few kinds of bond are examined in naming a mode's motion, so it may also stretch others.", "The lines are at their harmonic, transverse frequencies. Stability away from Γ wasn't calculated. Intensities are areas, averaged over directions and for a mole of the formula as it's written. A relative one has the largest as 100, and is null where symmetry forbids the line. Brackets give the direction of the field that is absorbed. Only the main shares of the kinetic energy are given.", "The values leave out spin–orbit coupling.", "The remaining notes are on the crystal's structure and ground state.", "Without spin–orbit coupling, a narrow gap in r²SCAN+rVV10 of a compound of Sb, Te, Hg or Tl can be too wide as well as too narrow.", "With spin–orbit coupling a gap in r²SCAN+rVV10 is usually too narrow, so it needn't be nearer the real one than the gap without."], "caution": "Some of these results are doubtful; see the notes after them.", "values": {"infrared_active_lines": 8, "strongest_line_cm-1": 153, "its_intensity_km_per_mol": 328, "total_intensity_km_per_mol": 957, "highest_polar_longitudinal_frequency_cm-1": 196, "lines": [{"frequency_cm-1": 43, "symmetry": "A2", "relative_intensity": null, "raman_active": false, "kinetic_energy": "Te 51%, In 49%"}, {"frequency_cm-1": 48, "symmetry": "E (⊥ c)", "relative_intensity": 0, "raman_active": true, "kinetic_energy": "Te 55%, In 26%, Zn 19%"}, {"frequency_cm-1": 64, "symmetry": "E (⊥ c)", "relative_intensity": 7, "raman_active": true, "kinetic_energy": "Te 65%, In 35%"}, {"frequency_cm-1": 66, "symmetry": "B2 (∥ c)", "relative_intensity": 2, "raman_active": true, "kinetic_energy": "Te 72%, Zn 28%"}, {"frequency_cm-1": 109, "symmetry": "A1", "relative_intensity": null, "raman_active": true, "kinetic_energy": "Te 100%"}, {"frequency_cm-1": 137, "symmetry": "A1", "relative_intensity": null, "raman_active": true, "kinetic_energy": "Te 100%"}, {"frequency_cm-1": 141, "symmetry": "B2 (∥ c)", "relative_intensity": 44, "raman_active": true, "kinetic_energy": "Zn 61%, Te 39%", "motion": "stretches Zn–Te"}, {"frequency_cm-1": 142, "symmetry": "B1", "relative_intensity": null, "raman_active": true, "kinetic_energy": "Te 100%", "motion": "stretches In–Te"}, {"frequency_cm-1": 153, "symmetry": "E (⊥ c)", "relative_intensity": 100, "raman_active": true, "kinetic_energy": "Te 50%, In 50%", "motion": "stretches In–Te"}, {"frequency_cm-1": 168, "symmetry": "E (⊥ c)", "relative_intensity": 6, "raman_active": true, "kinetic_energy": "Te 48%, In 40%", "motion": "stretches In–Te"}, {"frequency_cm-1": 172, "symmetry": "A2", "relative_intensity": null, "raman_active": false, "kinetic_energy": "In 51%, Te 49%", "motion": "stretches In–Te"}, {"frequency_cm-1": 180, "symmetry": "E (⊥ c)", "relative_intensity": 83, "raman_active": true, "kinetic_energy": "Zn 60%, In 22%, Te 18%", "motion": "stretches Zn–Te"}, {"frequency_cm-1": 183, "symmetry": "B2 (∥ c)", "relative_intensity": 50, "raman_active": true, "kinetic_energy": "In 71%, Te 26%", "motion": "stretches In–Te"}]}, "structure": {"cell": {"a": 6.19, "c": 6.115}, "sites": [["Zn", "1a", 0, 0, 0], ["In", "2f", 0.5, 0, 0.5], ["Te", "4n", 0.2647, 0.2647, 0.2139]], "relaxed_in": "r²SCAN+rVV10", "starting_structure": "a calculated one from the Alexandria database"}, "ground_state": {"method": "r²SCAN+rVV10", "program": "dft", "energy_above_hull_meV_per_atom": 0, "magnetic_order": "none"}, "notes_on_the_results": {"notes": ["The second strongest line, at 180 cm⁻¹, is 83% as strong as the strongest, so a small error could make them change places.", "The Born charges, as means over directions and each element's atoms, are 2.02 for Zn, 2.79 for In and −1.90 for Te. A line's dipole needn't follow from the mean Born charges, since their principal values run from −2.53 to −0.94 for Te."]}, "run_times": {"this_property": ["r²SCAN+rVV10 finite-difference Γ-point phonons with their ground state (7 atoms, 5×5×5 k-mesh): 54 s on 16 vCPUs (Intel Xeon).", "r²SCAN DFPT permittivity and Born charges with their ground state (7 atoms, 5×5×5 k-mesh, 7×7×7 k-mesh for the density and further k-points of its own for the field's response): 21 s on 16 vCPUs (AMD EPYC).", "Together these used 20 vCPU-minutes."]}}